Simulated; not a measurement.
{"material": "P4₂/mnm MoO₂(100) on Pm-3m MgAg(110)", "family": "joints between two conductors", "design": {"substrate": "MgAg", "film": "MoO2 P4_2/mnm", "fit": 1}, "method": "One abrupt interface between two stoichiometric slabs in vacuum, at 0 K, with the film strained to the substrate. Indices are on the axes of each space group's standard setting. Each crystal was relaxed beforehand in r²SCAN+rVV10 in VASP. The learned potential PET-MAD ranked its faces and endings, and with D3 chose the arrangement, and but for magnetic metals and some other magnets set the film's thinning and inner displacements and each slab's far face, which DFT holds as they are. r²SCAN+rVV10 in our DFT code (PAW, 480 eV, dipole correction) relaxed up to 6 Å on each side of the interface, and the same atoms of each slab alone, for up to three pairs of endings. The values are those of the pair with the highest work of separation less the cost of its two cuts, which is the potential's less what the bare slabs gain in DFT.", "check_against_measurements": {"summary": "The works were compared with published values for 30 pairs. The 6 pairs of solid elements, whose values rest on estimated surface energies, were 0.27 J/m² off (root mean square), but the 24 of a metal on a carbide, nitride or boride, mostly measured as liquid drops and then raised by 28% (the median by which the solid metals' calculated surface energies exceed their liquids' measured surface tensions), were 1.3 J/m² too high on average, and their differences hardly beat predicting none (1.15 against 1.26 J/m²). The work functions of 41 faces, nearly all of elements, were 0.31 eV off, and 0.11 eV too low on average. Works between other compounds, and the distance, are unchecked. About a fifth of the library was added after this comparison: most of its magnets, ordered alloys and semimetals, every crystal of over 24 atoms, and those with Pr, Nd or a noble gas.", "properties": {"work of separation": {"bar": "missed, with an error in a change of 1.18 J/m², against a bar of 0.45 and 1.44 for predicting no change", "least_change_taken_as_resolved": "1.45 J/m²"}, "contact potential": {"bar": "missed, with an error in a change of 0.41 eV, against a bar of 0.30 and 0.82 for predicting no change", "least_change_taken_as_resolved": "0.45 eV"}}}, "warnings": ["MoO₂ is taken to have no magnetic order, and so has no spin here, whether or not r²SCAN would give it a moment.", "Nothing tests how far the two crystals would react in time, or whether this interface could be grown. Other faces, endings or oxygen contents can give very different values."], "caution": "Some of these results are doubtful; see the notes after them.", "substrate": {"formula": "MgAg", "space_group": "Pm-3m", "lattice_lengths_A": [3.286, 3.286, 3.286], "face": "(110)", "cells_in_the_ending": 1, "outer_planes_before_relaxing": "MgAg, MgAg at 2.3 Å", "on_the_relaxed_bare_face": "each element's outermost atom lies at a depth of 0.0 Å for Mg and 0.3 Å for Ag", "bare_work_function_eV": 4.18}, "film": {"formula": "MoO2", "space_group": "P4_2/mnm", "lattice_lengths_A": [4.912, 4.912, 2.706], "face": "(100)", "cells_in_the_ending": 1, "outer_planes_before_relaxing": "O, Mo at 1.1 Å, O at 2.1 Å, O at 2.5 Å", "on_the_relaxed_bare_face": "each element's outermost atom lies at a depth of 0.0 Å for O and 1.3 Å for Mo", "note": "The lattice lengths are the unstrained crystal's, and the bare levels the strained film's.", "bare_work_function_eV": 6.26}, "fit": "6 cells of MoO₂(100) on 5 of MgAg(110), with [001] along [1-1-2], in 76.3 Å² and 140 atoms; the film is strained by −0.8% and −3.5% in the plane and +2.6% along its normal", "values": {"work_of_separation_J_per_m2": 1.53, "shortest_distance_across_A": 1.92, "contact_potential_eV": 2.08}, "standard_errors": {}, "definitions": {"work_of_separation_J_per_m2": "The energy to part the interface into two relaxed slabs, with the film still strained.", "shortest_distance_across_A": "The shortest distance between an atom of the substrate and one of the film.", "contact_potential_eV": "The film's work function less the substrate's, on the bare faces that join."}, "search": ["the learned potential PET-MAD, with D3's dispersion, relaxed 32 placings, and has a work of separation of 1.45 J/m² for this one", "MgAg ends, before relaxing and in one cell of its face, in MgAg, MgAg at 2.3 Å", "MoO₂ ends, before relaxing and in one cell of its face, in O, Mo at 1.1 Å, O at 2.1 Å, O at 2.5 Å"], "other_endings": [], "bonding": "shortest distance across 1.92 Å (O–Mg, the film's atom first); contacts within 1.17 times their covalent radii and 0.7 Å of both atoms' shortest: O–Mg 7.9 per nm² at 1.92–2.03 Å, O–Ag 1.3 per nm² at 2.36 Å", "structure": {"cell_A": [[-6.572, 4.647, 0.0], [-3.286, -9.294, 0.0], [0.0, 0.0, 38.4]], "symbols": "Mg Ag Mg Ag Mg Ag Mg Ag Mg Ag Mg Ag Mg Ag Mg Ag Mg Ag Mg Ag Mg Ag Mg Ag Mg Ag Mg Ag Mg Ag Mg Ag Mg Ag Mg Ag Mg Ag Mg Ag Mg Ag Mg Ag Mg Ag Mg Ag Mg Ag O Mo O O Mo O O Mo O O Mo O O Mo O O Mo O O Mo O O Mo O O Mo O O Mo O O Mo O O Mo O O Mo O O Mo O O Mo O O Mo O O Mo O O Mo O O Mo O O Mo O O Mo O O Mo O O Mo O O Mo O O Mo O O Mo O O Mo O O Mo O O Mo O O Mo O", "substrate_atoms": 50, "positions_from_the_learned_potential_A": [[-6.57, -4.65, 7.32], [-4.93, -2.32, 7.53], [-6.57, -2.33, 9.75], [-4.93, -4.65, 9.67], [-6.57, -4.65, 12.01], [-4.93, -2.32, 12.01], [-6.55, -2.29, 14.22], [-4.98, -4.66, 14.44], [-6.59, -4.68, 16.81], [-5.13, -2.41, 16.51], [-6.57, 0.0, 7.32], [-4.93, 2.32, 7.53], [-6.57, 2.32, 9.75], [-4.93, -0.0, 9.67], [-6.57, 0.0, 12.01], [-4.93, 2.32, 12.01], [-6.55, 2.32, 14.19], [-4.8, -0.02, 14.57], [-6.62, 0.01, 16.61], [-5.04, 2.26, 16.4], [-3.28, -4.65, 7.32], [-1.64, -2.32, 7.53], [-3.29, -2.33, 9.75], [-8.21, -0.0, 9.67], [-3.29, -4.65, 12.01], [-1.64, -2.32, 12.01], [-3.33, -2.36, 14.29], [-1.67, -4.63, 14.35], [-3.28, -4.63, 16.65], [-1.54, -2.27, 16.33], [-3.28, 0.0, 7.32], [-4.93, -6.97, 7.53], [-3.29, 2.32, 9.75], [-1.64, -0.0, 9.67], [-3.29, 0.0, 12.01], [-4.93, -6.97, 12.01], [-6.57, -6.97, 14.27], [-1.76, -0.0, 14.48], [-3.36, -0.12, 17.21], [-4.78, -6.91, 16.37], [-9.86, -4.65, 7.32], [-8.21, -2.32, 7.53], [-3.29, -6.97, 9.75], [-8.21, -4.65, 9.67], [0.0, 0.0, 12.01], [-8.21, -2.32, 12.01], [-3.28, -7.0, 14.21], [-8.15, -4.67, 14.39], [-9.84, -4.63, 16.57], [-8.19, -2.34, 16.36], [-5.03, -2.45, 31.08], [-6.03, -1.54, 29.74], [-7.01, -5.25, 28.86], [-6.77, -2.59, 28.4], [-6.29, -4.23, 27.25], [-8.01, -4.34, 26.22], [-5.54, -3.17, 25.86], [-6.03, -1.53, 24.76], [-7.04, -5.29, 23.71], [-6.77, -2.57, 23.26], [-6.29, -4.26, 22.27], [-8.0, -4.37, 21.13], [-5.57, -3.24, 20.68], [-5.87, -1.53, 19.74], [-7.29, -5.64, 18.35], [-4.49, 2.97, 31.08], [-8.77, -5.41, 29.74], [-6.46, 0.17, 28.86], [-6.23, 2.83, 28.4], [-5.74, 1.2, 27.25], [-7.46, 1.09, 26.22], [-4.99, 2.26, 25.86], [-8.77, -5.4, 24.76], [-6.5, 0.12, 23.72], [-6.22, 2.83, 23.28], [-5.75, 1.15, 22.3], [-7.48, 1.09, 21.13], [-5.03, 2.16, 20.73], [-8.66, -5.45, 19.81], [-6.85, -0.32, 18.49], [-2.84, -4.0, 31.08], [-3.84, -3.09, 29.74], [-4.82, -6.8, 28.86], [-4.58, -4.14, 28.4], [-4.1, -5.78, 27.25], [-5.82, -5.88, 26.22], [-3.34, -4.71, 25.86], [-3.84, -3.08, 24.76], [-4.86, -6.85, 23.69], [-4.57, -4.12, 23.29], [-4.15, -5.78, 22.25], [-5.85, -5.93, 21.14], [-3.43, -4.78, 20.64], [-3.86, -2.99, 19.74], [-2.37, 1.3, 18.26], [-2.3, 1.42, 31.08], [-6.58, -6.96, 29.74], [-4.27, -1.38, 28.86], [-4.04, 1.28, 28.4], [-3.55, -0.35, 27.25], [-5.27, -0.46, 26.22], [-2.8, 0.71, 25.86], [-6.58, -6.95, 24.76], [-4.3, -1.42, 23.74], [-4.04, 1.29, 23.3], [-3.58, -0.4, 22.3], [-5.29, -0.54, 21.19], [-2.89, 0.59, 20.71], [-3.32, 2.32, 19.75], [-4.22, -1.33, 18.54], [-7.22, -0.9, 31.08], [-1.65, -4.64, 29.74], [-9.2, -3.7, 28.86], [-2.39, -5.69, 28.4], [-8.48, -2.68, 27.25], [-3.63, -7.43, 26.22], [-7.73, -1.62, 25.86], [-1.65, -4.63, 24.76], [-9.23, -3.74, 23.67], [-2.38, -5.68, 23.25], [-8.48, -2.69, 22.25], [-3.65, -7.43, 21.1], [-7.76, -1.67, 20.6], [-1.67, -4.58, 19.84], [-9.7, -4.39, 18.48], [-0.11, -0.13, 31.08], [-4.39, -8.51, 29.74], [-2.08, -2.92, 28.86], [-1.84, -0.27, 28.4], [-1.36, -1.9, 27.25], [-3.08, -2.01, 26.22], [-0.61, -0.84, 25.86], [-4.39, -8.5, 24.76], [-2.11, -2.97, 23.7], [-1.83, -0.26, 23.3], [-1.39, -1.9, 22.27], [-3.12, -2.05, 21.19], [-0.63, -0.87, 20.69], [-1.19, 0.82, 19.83], [-2.67, -3.77, 18.31]], "relaxed_positions_A": [[-6.57, -4.65, 7.32], [-4.93, -2.32, 7.53], [-6.57, -2.33, 9.75], [-4.93, -4.65, 9.67], [-6.57, -4.65, 12.01], [-4.93, -2.32, 12.01], [-6.55, -2.27, 14.26], [-4.97, -4.67, 14.45], [-6.59, -4.66, 16.93], [-5.13, -2.41, 16.58], [-6.57, 0.0, 7.32], [-4.93, 2.32, 7.53], [-6.57, 2.32, 9.75], [-4.93, -0.0, 9.67], [-6.57, 0.0, 12.01], [-4.93, 2.32, 12.01], [-6.56, 2.33, 14.23], [-4.8, -0.01, 14.59], [-6.6, 0.04, 16.68], [-4.99, 2.27, 16.45], [-3.28, -4.65, 7.32], [-1.64, -2.32, 7.53], [-3.29, -2.33, 9.75], [-8.21, -0.0, 9.67], [-3.29, -4.65, 12.01], [-1.64, -2.32, 12.01], [-3.33, -2.36, 14.31], [-1.67, -4.63, 14.38], [-3.28, -4.62, 16.75], [-1.58, -2.28, 16.42], [-3.28, 0.0, 7.32], [-4.93, -6.97, 7.53], [-3.29, 2.32, 9.75], [-1.64, -0.0, 9.67], [-3.29, 0.0, 12.01], [-4.93, -6.97, 12.01], [-6.56, -6.96, 14.28], [-1.79, -0.02, 14.51], [-3.37, -0.12, 17.29], [-4.81, -6.9, 16.45], [-9.86, -4.65, 7.32], [-8.21, -2.32, 7.53], [-3.29, -6.97, 9.75], [-8.21, -4.65, 9.67], [0.0, 0.0, 12.01], [-8.21, -2.32, 12.01], [-3.28, -7.01, 14.25], [-8.12, -4.66, 14.4], [-9.83, -4.65, 16.58], [-8.19, -2.33, 16.43], [-5.03, -2.44, 31.16], [-6.03, -1.53, 29.81], [-7.01, -5.24, 28.93], [-6.77, -2.58, 28.47], [-6.29, -4.22, 27.32], [-8.01, -4.33, 26.29], [-5.54, -3.16, 25.93], [-6.03, -1.52, 24.83], [-7.04, -5.29, 23.77], [-6.76, -2.56, 23.35], [-6.31, -4.25, 22.33], [-8.04, -4.38, 21.22], [-5.58, -3.24, 20.78], [-5.9, -1.54, 19.82], [-7.26, -5.66, 18.47], [-4.49, 2.98, 31.16], [-8.77, -5.4, 29.81], [-6.46, 0.18, 28.93], [-6.23, 2.84, 28.47], [-5.74, 1.2, 27.32], [-7.46, 1.09, 26.29], [-4.99, 2.26, 25.93], [-8.77, -5.4, 24.83], [-6.5, 0.14, 23.8], [-6.22, 2.84, 23.37], [-5.75, 1.17, 22.36], [-7.5, 1.06, 21.23], [-5.02, 2.19, 20.84], [-8.71, -5.43, 19.87], [-6.81, -0.27, 18.56], [-2.84, -3.99, 31.16], [-3.84, -3.08, 29.81], [-4.82, -6.79, 28.93], [-4.58, -4.13, 28.47], [-4.1, -5.77, 27.32], [-5.82, -5.88, 26.29], [-3.34, -4.71, 25.93], [-3.84, -3.07, 24.83], [-4.85, -6.83, 23.76], [-4.57, -4.12, 23.36], [-4.13, -5.78, 22.3], [-5.87, -5.95, 21.25], [-3.46, -4.82, 20.65], [-3.89, -3.0, 19.82], [-2.37, 1.29, 18.36], [-2.3, 1.43, 31.16], [-6.58, -6.95, 29.81], [-4.27, -1.37, 28.93], [-4.03, 1.29, 28.47], [-3.55, -0.35, 27.32], [-5.27, -0.46, 26.29], [-2.8, 0.71, 25.93], [-6.58, -6.94, 24.83], [-4.3, -1.41, 23.8], [-4.03, 1.29, 23.38], [-3.58, -0.39, 22.35], [-5.3, -0.53, 21.27], [-2.88, 0.59, 20.76], [-3.32, 2.32, 19.84], [-4.19, -1.35, 18.64], [-7.22, -0.9, 31.16], [-1.65, -4.63, 29.81], [-9.2, -3.69, 28.93], [-2.39, -5.68, 28.47], [-8.48, -2.67, 27.32], [-3.62, -7.43, 26.29], [-7.73, -1.61, 25.93], [-1.65, -4.62, 24.83], [-9.22, -3.73, 23.76], [-2.38, -5.66, 23.34], [-8.48, -2.68, 22.31], [-3.66, -7.47, 21.21], [-7.78, -1.7, 20.65], [-1.64, -4.58, 19.9], [-9.72, -4.42, 18.48], [-0.1, -0.12, 31.16], [-4.39, -8.5, 29.81], [-2.08, -2.92, 28.93], [-1.84, -0.26, 28.47], [-1.36, -1.89, 27.32], [-3.08, -2.0, 26.29], [-0.61, -0.83, 25.93], [-4.38, -8.49, 24.83], [-2.1, -2.95, 23.8], [-1.83, -0.25, 23.36], [-1.39, -1.91, 22.35], [-3.14, -2.08, 21.29], [-0.68, -0.93, 20.73], [-1.13, 0.78, 19.88], [-2.64, -3.76, 18.41]], "largest_force_eV_per_A": 0.057}, "notes_on_the_results": {"warnings": ["The joined cell has rearranged, moving an atom of O in MoO₂ by 1.4 Å, and another search could end elsewhere."]}, "run_times": ["structure search with the learned potential PET-MAD and D3 (140 atoms): 261 s on 16 vCPUs (Intel Xeon).", "r²SCAN+rVV10 relaxation of a slab in our DFT code, 3 runs (50 to 140 atoms): 41 to 349 s each on 16 vCPUs (AMD EPYC).", "r²SCAN+rVV10 single point of a slab in our DFT code, 3 runs (50 to 140 atoms): 41 to 246 s each on 16 vCPUs (AMD EPYC)."]}